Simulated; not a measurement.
{"formula": "BiSn3S6", "space_group": "P2_1/m", "property": "Bader charges", "method": {"name": "r²SCAN+rVV10, with Bader's analysis of the density", "program": "our DFT code", "known_error": "In our tests on over 100 crystals, our DFT code's and VASP's mean charges of an element differed by 0.01 e in the median, and by about 0.3 e at most, in perchlorates, where our DFT code's match a calculation with all the electrons."}, "notes": ["Sites are numbered by element in the order of the structure's list, and are given only where an element's atoms differ by 0.05 e or more.", "A Bader charge is not an oxidation state: in a salt it's usually smaller, and in an alloy it also counts how the atoms share the space.", "Our own script averages the atoms' charges, and gives any maximum of the density on a bond between two like atoms of a non-metal or metalloid to those atoms.", "Electrons between the atoms, as in an electride, count as an atom's unless the density has a maximum there.", "The values leave out spin–orbit coupling."], "structure": {"cell": {"a": 10.108, "b": 3.8, "c": 12.986, "beta": 101.24}, "sites": [["Bi", "2e", 0.1732, 0.25, 0.4619], ["Sn", "2e", 0.3515, 0.25, 0.9288], ["Sn", "2e", 0.5818, 0.25, 0.6841], ["Sn", "2e", 0.9436, 0.25, 0.2046], ["S", "2e", 0.037, 0.25, 0.6377], ["S", "2e", 0.1044, 0.25, 0.9387], ["S", "2e", 0.2345, 0.25, 0.2615], ["S", "2e", 0.6046, 0.25, 0.9291], ["S", "2e", 0.6382, 0.25, 0.487], ["S", "2e", 0.6847, 0.25, 0.2087]], "relaxed_in": "r²SCAN+rVV10", "starting_structure": "a calculated one from the Alexandria database"}, "values": {"mean_charges_e": {"Bi": 1.34, "Sn": 1.36, "S": -0.9}, "charges_of_unlike_sites_e": {"Sn1": 1.66, "Sn2": 1.07, "Sn3": 1.34, "S1": -0.96, "S2": -0.82, "S3": -0.91, "S4": -0.89, "S5": -0.91, "S6": -0.9}, "mean_basin_volumes_Å3": {"Bi": 21.9, "Sn": 19.2, "S": 27.5}}, "ground_state": {"method": "r²SCAN+rVV10", "program": "our DFT code", "energy_above_hull_meV_per_atom": 67, "magnetic_order": "none"}, "run_times": {"this_property": ["Our DFT code, r²SCAN+rVV10 single point with Bader charges (20 atoms, 180 k-points): 29 s on 16 vCPUs (AMD EPYC)."]}}